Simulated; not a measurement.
{"subject": "Diffusion of one Ru adatom on Cu(100) with Sn in a quarter of its top layer", "series": ["Adatoms on Cu(100) with Sn in a quarter of its top layer, in which the adatom changes", "Ru adatoms on Cu(100), with a solute in a quarter of its top layer, in which the solute changes"], "substrate": "The cell has Cu₇₆Sn₄ and one adatom, in 10.07 × 10.07 Å at 90°, and is 22.6 Å high. It was cut from the fcc crystal (a = 3.561 Å in r²SCAN+rVV10), with close-packed rows along x, and its lowest 32 atoms are held. The added element's arrangement is a chosen model, p(2×2), and wasn't compared with others, such as mixed, clustered or misfitted ones. The clean slab was relaxed in each semilocal method, also from one random shake, which found nothing lower by over 0.02 eV. No other reconstruction was tried, whatever the real face does.", "method": {"r²SCAN+rVV10": "Plane-wave PAW in the DFT code, with a cutoff of 450 eV (the middle of a smooth one), 3 × 3 k-points centred on Γ, Gaussian smearing of 0.15 eV extrapolated to zero, and a dipole correction. Spin is collinear, with a free moment. Each site and saddle is converged to 0.03 eV/Å on DFT's own forces, and each saddle's DFT curvature along its path is negative or nearly zero, unless a doubt says otherwise. Forces had an SCF tolerance of 1e-6 eV an atom, which is looser than the default. Each energy had the default, and the program's search for lower electronic states.", "PBEsol": "Converged in the same way at its own lattice constant (+0.1%), with a cutoff of 420 eV. r²SCAN+rVV10's points didn't give its barriers, so it had a search of its own, from those paths.", "RPBE": "Converged in the same way at its own lattice constant (+3.2%), with a cutoff of 420 eV. r²SCAN+rVV10's points didn't give its barriers, so it had a search of its own, from those paths.", "search": "The learned potential PET-MAD-S v1.6.0 and then PET-OMAD-S v1.0.0, corrected to this case's 285 r²SCAN+rVV10 points, proposed the structures. From 9 unlike places it found 7 sites and traced 54 paths between sites, and 40 exchanges with one surface atom, of which DFT followed the lowest if it came within about 0.6 eV of the hops. Every energy here is DFT's, but which sites a saddle joins, and the stability of each point in other directions, rest on that corrected potential.", "left_out": "The energies have no zero-point or thermal part, and no spin–orbit coupling. The cell is neutral, and the surface has no defects but those named."}, "known_errors": ["No measurement on a strained, capped, alloyed or partly covered metal was compared. Against 87 measured barriers on flat faces, mostly of metals, r²SCAN+rVV10's median error is 26% (0.08 eV), more often too high than too low, which misses our mark of 20%. Between cases that share an adatom or a substrate and differ by over 0.1 eV, it has the right order in 169 of 186 pairs, with a mean error of 47% of the mean difference. The measurements have errors too, and those of different laboratories sometimes differ severalfold. On the 67 that all three have, the median errors are 25% in r²SCAN+rVV10, 26% in PBEsol and 19% in RPBE.", "Against 26 measured adsorption energies of metal atoms, nearly all on metals, r²SCAN+rVV10's median error is 26% (0.53 eV; always guessing the measured median gives 15%), and it binds too strongly in 21. That misses our mark of 10%.", "A harder search from other starts, begun on another potential, was made for 24 random cases of this sort. It changed none of 31 barriers by over 0.03 eV, and 2 more had a value in only one of the searches. Rearranged structures are only met by chance, and it met one over 0.1 eV below the usual search's lowest in 1 of those cases. In one its lowest site was 1.6 eV (20%) higher.", "In 15 random cases on flat metals, two more layers with a finer k-mesh and more vacuum changed barriers by a mean of 0.01 eV (2% of their mean size) and at most 0.03 eV, and adsorption energies by a mean of 0.04 eV (1% or less of their mean size) and at most 0.14 eV. In 1 case the larger cell gave no barrier. In one more the two cells' lowest sites were unlike structures, 2.8 eV apart.", "In 11 random cases on flat metals, a wider cell changed barriers by a mean of 0.01 eV (3% of their mean size) and at most 0.07 eV, and adsorption energies by a mean of 0.04 eV (1% of their mean size) and at most 0.11 eV. In one more the two cells' lowest sites were unlike structures, 1.1 eV apart."], "meanings": "An adsorption energy is from the clean slab and the free atom, and is negative where the atom binds. A barrier for hopping is the highest saddle on the lowest route that was found from the adatom's lowest site to a copy of it, less that site's energy. A structure counts as rearranged, and not as a site, if an atom of the slab has left its place, or if the adatom lies over 2 Å below where it would touch the slab from above (by covalent radii).", "doubts": ["Some of these results are doubtful; see the notes after them."], "energies_eV": {"adsorption energy in the rearranged structure": {"r²SCAN+rVV10": -5.44}}, "not_found": ["RPBE has no barrier for hopping in the easiest direction, as it didn't converge on a saddle at the top of the path.", "The barrier for hopping in the easiest direction isn't given in r²SCAN+rVV10, as r²SCAN+rVV10's lowest route slides a whole endless row of the surface, which only so small a cell allows. That route's top lies 0.61 eV above the site.", "The barrier for exchange with a surface atom isn't given in RPBE, as RPBE's lowest route slides a whole endless row of the surface, which only so small a cell allows. That route's top lies 0.16 eV above the site.", "The barrier for exchange with a surface atom isn't given in r²SCAN+rVV10 and PBEsol. Its saddle lies 0.10 and 0.03 eV above the lowest site, but it begins at another site, and in r²SCAN+rVV10 the lowest way to there that was traced takes about 0.13 eV.", "The barrier for hopping in the easiest direction isn't given in PBEsol, as a structure that it uses has a whole endless row of the surface slid along, which only so small a cell allows.", "The adsorption energy isn't given in r²SCAN+rVV10, PBEsol and RPBE, as a structure that it uses has a whole endless row of the surface slid along, which only so small a cell allows.", "The energy after an exchange from the adatom's lowest site isn't given in r²SCAN+rVV10, as a structure that it uses has a whole endless row of the surface slid along, which only so small a cell allows."], "sites_and_saddles_in_r²SCAN+rVV10": {"lowest site": {"nearest_neighbours_A": "1 Cu at 2.40, 1 Cu at 2.48, 1 Cu at 2.53, 1 Sn at 2.62", "height_over_the_clean_slab's_outermost_atom_A": 1.15, "most_displaced_atom_of_the_slab": "Sn, by 1.32 Å, with its neighbours 1 Cu at 2.57, 1 Cu at 2.58, 1 Cu at 2.74, 1 Cu at 2.75, 1 Cu at 2.77, 1 Cu at 2.85, 1 Cu at 2.92, 1 Cu at 2.93 Å", "adatom's_Bader_charge_e": -0.07, "adatom's_Hirshfeld_moment_muB": 2.05, "cell's_moment_muB": 2.25, "change_in_the_work_function_eV": -0.22, "atoms_around_the_adatom_A": "Ru 0.00 0.00 0.00; Cu 1.16 1.12 -1.78; Cu -1.49 1.08 -1.67; Cu 1.05 -1.65 -1.61; Sn -1.53 -1.80 -1.12; Cu -0.21 -0.38 -3.38; Sn -0.17 3.34 -0.84; Sn 3.57 -1.64 -1.18; Cu 3.60 1.08 -1.68; Cu -0.20 2.16 -3.51; Cu 2.33 -0.37 -3.40"}, "saddle of the hop, whose barrier isn't given": {"energy_over_the_lowest_site_eV": 0.614, "nearest_neighbours_A": "1 Cu at 2.31, 1 Sn at 2.67, 1 Cu at 2.74", "height_over_the_clean_slab's_outermost_atom_A": 1.29, "most_displaced_atom_of_the_slab": "Cu, by 1.40 Å, with its neighbours 1 Cu at 2.50, 1 Cu at 2.52, 1 Sn at 2.58, 1 Sn at 2.59, 2 Cu at 2.64, 1 Ru at 2.74, 1 Cu at 2.81, 1 Cu at 2.84 Å", "adatom's_Bader_charge_e": -0.11, "adatom's_Hirshfeld_moment_muB": 1.98, "cell's_moment_muB": 2.17, "change_in_the_work_function_eV": -0.24, "adatom's_rough_share_of_the_motion_along_the_path": 0.75, "atoms_around_the_adatom_A": "Ru 0.00 0.00 0.00; Cu -0.04 -0.28 -2.29; Sn 1.31 2.15 -0.90; Cu -1.20 1.95 -1.50; Sn -0.02 -2.65 -1.07; Cu 2.43 -0.29 -1.77; Cu -2.47 -0.34 -1.78; Cu 1.32 0.92 -3.71; Cu -1.38 0.89 -3.75"}, "saddle of the exchange, whose barrier isn't given": {"energy_over_the_lowest_site_eV": 0.098, "nearest_neighbours_A": "1 Cu at 2.39, 1 Cu at 2.49, 1 Cu at 2.56, 1 Sn at 2.67, 1 Sn at 2.83", "height_over_the_clean_slab's_outermost_atom_A": 1.08, "most_displaced_atom_of_the_slab": "Sn, by 1.29 Å, with its neighbours 1 Cu at 2.53, 1 Cu at 2.60, 1 Cu at 2.67, 1 Ru at 2.83, 1 Cu at 2.87, 1 Cu at 2.91 Å", "adatom's_Bader_charge_e": -0.13, "adatom's_Hirshfeld_moment_muB": 1.86, "cell's_moment_muB": 2.1, "change_in_the_work_function_eV": -0.15, "adatom's_rough_share_of_the_motion_along_the_path": 0.18, "atoms_around_the_adatom_A": "Ru 0.00 0.00 0.00; Cu -0.89 1.32 -1.78; Cu -1.22 -1.43 -1.62; Cu 1.31 -1.54 -1.56; Sn 2.33 0.92 -0.93; Sn -2.76 0.57 -0.25; Cu 0.15 -0.22 -3.38; Cu 1.28 3.29 -1.64; Cu -2.42 -0.18 -3.35"}, "end of the exchange": {"energy_over_the_lowest_site_eV": -1.247, "nearest_neighbours_A": "1 Cu at 2.48, 2 Cu at 2.51, 2 Cu at 2.52, 1 Sn at 2.54, 1 Cu at 2.54, 1 Cu at 2.60, 1 Cu at 2.66", "height_over_the_clean_slab's_outermost_atom_A": -0.54, "most_displaced_atom_of_the_slab": "Sn, by 2.16 Å, with its neighbours 1 Ru at 2.54, 1 Cu at 2.67, 1 Cu at 2.69, 1 Cu at 2.78 Å", "place": "in the place of the atom that it pushed out", "adatom's_Bader_charge_e": -0.37, "adatom's_Hirshfeld_moment_muB": 0.0, "change_in_the_work_function_eV": 0.03, "atoms_around_the_adatom_A": "Ru 0.00 0.00 0.00; Cu -2.48 -0.02 0.04; Cu -1.28 1.29 -1.74; Cu 1.27 -1.29 -1.74; Cu 2.52 -0.05 0.05; Cu 1.27 1.28 -1.76; Sn 1.09 1.19 1.96; Cu -1.30 -1.31 -1.76; Cu -0.04 -2.60 0.02; Cu -0.05 2.66 0.04; Cu -0.01 -0.01 -3.53; Cu 2.51 2.63 0.05; Cu -2.53 2.62 0.02; Cu 2.50 -2.64 0.01; Cu -2.52 -2.64 0.01"}, "other site 1": {"energy_over_the_lowest_site_eV": 0.013, "nearest_neighbours_A": "1 Cu at 2.41, 1 Cu at 2.49, 1 Cu at 2.50, 1 Sn at 2.59", "height_over_the_clean_slab's_outermost_atom_A": 1.16, "most_displaced_atom_of_the_slab": "Cu, by 1.28 Å, with its neighbours 2 Cu at 2.45, 1 Sn at 2.54, 1 Sn at 2.55, 1 Cu at 2.63, 1 Cu at 2.67, 1 Cu at 2.69, 1 Cu at 2.70 Å", "adatom's_Bader_charge_e": -0.08, "adatom's_Hirshfeld_moment_muB": 2.06, "cell's_moment_muB": 2.27, "change_in_the_work_function_eV": -0.25, "atoms_around_the_adatom_A": "Ru 0.00 0.00 0.00; Cu -1.10 -1.23 -1.76; Cu -1.01 1.58 -1.64; Cu 1.47 -1.19 -1.64; Sn 1.59 1.70 -1.15; Cu 0.24 0.26 -3.38; Cu 0.21 -3.50 -1.40; Sn -3.51 1.51 -1.19; Cu -2.29 0.25 -3.41; Cu -3.59 -1.20 -1.69"}, "other site 2": {"energy_over_the_lowest_site_eV": 0.103, "place": "0.3 Å from a fourfold hollow", "nearest_neighbours_A": "1 Cu at 2.43, 2 Cu at 2.50, 1 Sn at 2.61", "height_over_the_clean_slab's_outermost_atom_A": 1.25, "most_displaced_atom_of_the_slab": "Sn, by 0.24 Å", "adatom's_Bader_charge_e": -0.06, "adatom's_Hirshfeld_moment_muB": 2.11, "cell's_moment_muB": 2.4, "change_in_the_work_function_eV": -0.3, "atoms_around_the_adatom_A": "Ru 0.00 0.00 0.00; Cu -1.10 -1.10 -1.86; Cu 1.50 -0.95 -1.77; Cu -0.96 1.49 -1.76; Sn 1.65 1.67 -1.15; Cu 0.25 0.26 -3.56; Sn 1.51 -3.44 -1.19; Sn -3.46 1.53 -1.20; Cu -3.58 -0.99 -1.80; Cu -1.00 -3.58 -1.80"}, "rearranged structure": {"energy_over_the_lowest_site_eV": -1.647, "nearest_neighbours_A": "1 Cu at 2.49, 1 Cu at 2.54, 1 Cu at 2.55, 1 Sn at 2.56, 1 Cu at 2.57, 1 Cu at 2.58, 1 Cu at 2.59, 1 Sn at 2.61, 1 Cu at 2.61", "height_over_the_clean_slab's_outermost_atom_A": -0.46, "most_displaced_atom_of_the_slab": "Sn, by 4.18 Å, with its neighbours 1 Ru at 2.56, 1 Cu at 2.65, 1 Cu at 2.69, 1 Cu at 2.70 Å", "adatom's_Bader_charge_e": -0.43, "adatom's_Hirshfeld_moment_muB": 0.0, "change_in_the_work_function_eV": -0.02, "atoms_around_the_adatom_A": "Ru 0.00 0.00 0.00; Cu 0.01 -2.49 -0.05; Cu 0.02 2.54 -0.05; Cu -1.25 1.25 -1.84; Sn 1.29 1.16 1.88; Cu 1.26 -1.27 -1.84; Cu 1.27 1.26 -1.87; Cu 2.58 -0.04 -0.09; Sn -2.56 -0.05 0.49; Cu -1.28 -1.29 -1.87; Cu -2.49 2.53 -0.08; Cu 2.52 -2.52 -0.09; Cu 2.57 2.50 -0.06; Cu -2.49 -2.61 -0.09; Cu 0.00 -0.02 -3.64"}}, "in_the_other_searches": {"PBEsol": {"lowest site": {"nearest_neighbours_A": "1 Cu at 2.37, 1 Cu at 2.41, 1 Cu at 2.54, 1 Sn at 2.55", "size_of_the_adatom's_moment_muB": 1.18}, "saddle of the easiest hop": {"place": "the site atop an atom", "nearest_neighbours_A": "1 Cu at 2.29, 1 Sn at 2.65, 1 Sn at 2.66", "size_of_the_adatom's_moment_muB": 1.39}}, "RPBE": {"lowest site": {"nearest_neighbours_A": "1 Cu at 2.45, 1 Cu at 2.51, 1 Cu at 2.52, 1 Sn at 2.58", "size_of_the_adatom's_moment_muB": 1.64}}}, "clean_surface": {"work_function_eV": {"r²SCAN+rVV10": 4.59, "PBEsol": 4.51, "RPBE": 4.26}, "top_layer's_d_band_centre_from_the_Fermi_level_eV": {"r²SCAN+rVV10": {"Cu": -2.8}}}, "free_atom": {"moment_muB": {"r²SCAN+rVV10": 4.0, "PBEsol": 4.0, "RPBE": 4.0}}, "notes_on_the_results": {"doubts": ["r²SCAN+rVV10 converged on a lower minimum than the one given, which the search's last paths don't include, so it may have missed a lower site.", "The search met a structure in which the atom has gone beneath the surface, or displaced or reacted with its atoms, and which is 1.65 eV lower in r²SCAN+rVV10, 2.00 eV lower in PBEsol and 1.73 eV lower in RPBE. So any barriers are those of a metastable adatom, and the barrier to that structure, which wasn't calculated, may be lower.", "In r²SCAN+rVV10, PBEsol and RPBE a path between sites that is lower than the hop leads down into a rearranged structure, on the corrected potential. It wasn't counted as a hop, so the atom may well sink or react before it hops, and no rates are given.", "At the lowest site one of the slab's atoms has moved by 1.3 Å, so the adatom is partly embedded or the surface has buckled under it.", "At the end of the exchange an atom far from the adatom has moved by 1.3 Å, so its energy probably depends on the cell's size."]}, "run_times": ["r²SCAN+rVV10 relaxation of a bulk metal in the DFT code (1 atoms): 8 s on 8 vCPUs (AMD EPYC).", "r²SCAN+rVV10 relaxation of a clean slab (80 atoms): 387 s on 16 vCPUs (AMD EPYC).", "search for sites and paths on the learned potential PET-MAD-S v1.6.0 (81 atoms): 153 s on 8 vCPUs (Intel Xeon).", "r²SCAN+rVV10 single points that steer the search in the DFT code, 22 runs (81 atoms): 151 to 528 s each on 16 vCPUs (AMD EPYC, AMD EPYC 9755, Intel Xeon, Intel Xeon 6975P-C, Intel Xeon Platinum 8375C, Intel Xeon Platinum 8488C).", "search for sites and paths on the learned potential PET-OMAD-S v1.0.0, corrected to the DFT points so far, 8 runs (81 atoms): 405 to 2,729 s each on 8 vCPUs (AMD EPYC, Intel Xeon).", "r²SCAN+rVV10 points that settle a minimum, and its search for lower states, in the DFT code, 12 runs (81 atoms): 351 to 3,198 s each on 16 vCPUs (AMD EPYC, AMD EPYC 9755, Intel Xeon, Intel Xeon 6975P-C, Intel Xeon Platinum 8488C).", "r²SCAN+rVV10 points that settle a saddle, and its search for lower states, in the DFT code, 22 runs (81 atoms): 172 to 14,464 s each on 16 vCPUs (AMD EPYC, AMD EPYC 9755, Intel Xeon, Intel Xeon 6975P-C).", "search for sites and paths on the learned potential PET-OMAD-S v1.0.0, corrected to the DFT points so far, 34 runs (81 atoms): 245 to 3,598 s each on 16 vCPUs (AMD EPYC, Intel Xeon).", "r²SCAN+rVV10 single point of a clean slab, with the search for lower states, in the DFT code (80 atoms): 471 s on 16 vCPUs (AMD EPYC).", "r²SCAN+rVV10 states of a free atom in the DFT code (1 atoms): 40 s on 8 vCPUs (AMD EPYC).", "r²SCAN+rVV10 single points for the adatom's vibrations in the DFT code, 2 runs (81 atoms): 659 to 1,918 s each on 16 vCPUs (AMD EPYC, Intel Xeon).", "PBEsol relaxation of a bulk metal in the DFT code (1 atoms): 7 s on 8 vCPUs (AMD EPYC).", "PBEsol relaxation of a clean slab, 2 runs (80 atoms): 23 to 339 s each on 16 vCPUs (AMD EPYC).", "PBEsol single point of a clean slab, with the search for lower states, in the DFT code (80 atoms): 377 s on 16 vCPUs (AMD EPYC).", "PBEsol states of a free atom in the DFT code (1 atoms): 14 s on 8 vCPUs (AMD EPYC).", "PBEsol points that settle a minimum, and its search for lower states, in the DFT code, 6 runs (81 atoms): 319 to 1,079 s each on 16 vCPUs (AMD EPYC, Intel Xeon).", "PBEsol points that settle a saddle, and its search for lower states, in the DFT code, 6 runs (81 atoms): 315 to 850 s each on 16 vCPUs (AMD EPYC, Intel Xeon).", "PBEsol single points that steer the search in the DFT code, 11 runs (81 atoms): 71 to 281 s each on 16 vCPUs (AMD EPYC, Intel Xeon).", "PBEsol points that settle a minimum, and its search for lower states, in the DFT code, 8 runs (81 atoms): 31 to 52 s each on one H100.", "PBEsol points that settle a saddle, and its search for lower states, in the DFT code, 12 runs (81 atoms): 35 to 66 s each on one H100.", "RPBE relaxation of a bulk metal in the DFT code (1 atoms): 6 s on 8 vCPUs (AMD EPYC).", "RPBE relaxation of a clean slab, 2 runs (80 atoms): 32 to 353 s each on 16 vCPUs (AMD EPYC).", "RPBE single point of a clean slab, with the search for lower states, in the DFT code (80 atoms): 289 s on 16 vCPUs (AMD EPYC).", "RPBE states of a free atom in the DFT code (1 atoms): 16 s on 8 vCPUs (AMD EPYC).", "RPBE points that settle a minimum, and its search for lower states, in the DFT code, 9 runs (81 atoms): 369 to 729 s each on 16 vCPUs (AMD EPYC, Intel Xeon).", "RPBE points that settle a saddle, and its search for lower states, in the DFT code, 10 runs (81 atoms): 312 to 1,145 s each on 16 vCPUs (AMD EPYC, Intel Xeon).", "search for sites and paths on the learned potential PET-OMat-S v1.0.0, corrected to the DFT points so far, 25 runs (81 atoms): 466 to 1,828 s each on 16 vCPUs (AMD EPYC, Intel Xeon).", "RPBE single points that steer the search in the DFT code, 13 runs (81 atoms): 134 to 386 s each on 16 vCPUs (AMD EPYC, AMD EPYC 9755, Intel Xeon).", "RPBE points that settle a minimum, and its search for lower states, in the DFT code, 6 runs (81 atoms): 32 to 53 s each on one H100.", "RPBE points that settle a saddle, and its search for lower states, in the DFT code, 14 runs (81 atoms): 34 to 85 s each on one H100.", "RPBE single points that steer the search in the DFT code, 26 runs (81 atoms): 10 to 23 s each on one H100.", "r²SCAN+rVV10 points that settle a minimum, and its search for lower states, in the DFT code, 2 runs (81 atoms): 49 to 52 s each on one H100.", "r²SCAN+rVV10 single points that steer the search in the DFT code, 4 runs (81 atoms): 12 to 19 s each on one H100.", "r²SCAN+rVV10 points that settle a saddle, and its search for lower states, in the DFT code, 7 runs (81 atoms): 40 to 114 s each on one H100.", "PBEsol single points that steer the search in the DFT code, 9 runs (81 atoms): 11 to 20 s each on one H100."]}